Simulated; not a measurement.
{"formula": "Sc4Co3Ru", "space_group": "P4/mmm", "property": "relaxed structure and formation energy", "method": {"name": "r²SCAN", "program": "dft", "known_error": "On magnetic metals in our tests, it missed measured formation enthalpies by 0.08 eV per atom and volumes by 2% on average. Its competing phases and elements may have used any of our builds. Put on one zero, their energies agreed within 0.13 meV per atom in nine of ten, but about one magnetic run in fifty ended in another state."}, "notes": ["A learned potential took the relaxation's first steps, and DFT finished it. No distortion of lower symmetry was looked for, except any that an order of spins or orbitals brings, so the crystal may be unstable against one.", "The hull is built from a list of measured and predicted phases of these elements, in the same method. Most of those were relaxed by a learned potential and then loosely by DFT, which in a few left the potential's cell as it was.", "In our tests the cohesive energies of 22 transition metals missed by 0.4 eV per atom on average, and a compound carries its elements' errors in proportion.", "The states at the Fermi level are averaged over about 0.1 eV.", "A label such as Sc1 counts that element's sites, in the structure's order.", "The formation energy is relative to hcp Sc (ferromagnetic in r²SCAN, unlike the real metal; the moments lower that metal by about 40 meV per Sc atom), ferromagnetic fcc Co (lower in r²SCAN than its usual form) and hcp Ru.", "Our list of phases has no other structure of this formula, so none was compared.", "r²SCAN puts the magnetic metals Cr, Fe and Co too low in energy beside many of their compounds, so one that has been made can seem unstable, most of all where that element is among its competing phases. In our tests, the formation energies of CoSb, Co₂P, Zr₂Co, HfCo₂, FeGe, FeSi and Cr₃Si lay about 0.1 to 0.2 eV per atom above measured ones, but those of Pt's alloys with Cr or Fe (CrPt₃, FePt, FePt₃ and Fe₃Pt) lay about as far below.", "r²SCAN can give a metal moments that are too large, or that the real one lacks, and can choose the wrong order."], "structure": {"cell": {"a": 3.182, "c": 12.452}, "sites": [["Sc", "2g", 0, 0, 0.1245], ["Sc", "2g", 0, 0, 0.3739], ["Co", "1c", 0.5, 0.5, 0], ["Co", "2h", 0.5, 0.5, 0.2451], ["Ru", "1d", 0.5, 0.5, 0.5]], "relaxed_in": "r²SCAN", "before_relaxation": {"source": "a calculated one from the Alexandria database", "space_group": "P4/mmm", "cell": {"a": 3.157, "c": 12.488}, "sites": [["Sc", "2g", 0, 0, 0.1239], ["Sc", "2g", 0, 0, 0.3733], ["Co", "1c", 0.5, 0.5, 0], ["Co", "2h", 0.5, 0.5, 0.2448], ["Ru", "1d", 0.5, 0.5, 0.5]]}}, "values": {"formation_energy_eV_per_atom": -0.371, "energy_above_hull_meV_per_atom": 5, "cohesive_energy_eV_per_atom": 4.94, "band_gap_eV": 0.0, "states_at_fermi_level_per_eV_per_atom": 0.37, "unenhanced_sommerfeld_coefficient_mJ_per_K2_per_mol_of_atoms": 0.86, "density_g_per_cm3": 6.03, "volume_Å3_per_atom": 15.76, "magnetic_order": "antiferromagnetic", "kind_of_order_is_decided_in_this_method": true, "net_moment_μB_per_formula_unit": 0.0, "dimensions_of_bonding": 3, "is_polar": false, "nearest_neighbours_Å": {"Sc–Co": 2.7, "Sc–Ru": 2.74}, "neighbours": {"Sc1": "8 Co (4 at 2.70 and 4 at 2.73 Å) and 6 Sc (2 at 3.10 and 4 at 3.18 Å)", "Sc2": "4 Ru at 2.74 Å, 4 Co at 2.76 Å and 6 Sc (1 at 3.10, 1 at 3.14 and 4 at 3.18 Å)", "Co1": "8 Sc at 2.73 Å and 6 Co (2 at 3.05 and 4 at 3.18 Å)", "Co2": "8 Sc (4 at 2.70 and 4 at 2.76 Å), 5 Co (1 at 3.05 and 4 at 3.18 Å) and 1 Ru at 3.17 Å", "Ru": "8 Sc at 2.74 Å, 2 Co at 3.17 Å and 4 Ru at 3.18 Å"}, "lowest_mixture_of_other_formulas": [{"formula": "ScCo", "space_group": "Pm-3m", "share_of_atoms": 0.5, "formation_energy_eV_per_atom": -0.295, "structure_is_from": "the Materials Project"}, {"formula": "Sc3Ru2", "space_group": "I4/mmm", "share_of_atoms": 0.312, "formation_energy_eV_per_atom": -0.564, "structure_is_by_analogy": true}, {"formula": "ScCo2", "space_group": "Fd-3m", "share_of_atoms": 0.188, "formation_energy_eV_per_atom": -0.275, "structure_is_from": "the Materials Project"}], "energy_above_that_mixture_meV_per_atom": 5}, "notes_on_the_results": {"notes": ["The relaxed crystal is itself among the listed phases, one from Alexandria."]}, "run_times": {"relaxation_and_ground_state": ["The learned potential PET-OMat, first guess at the structure, which DFT may not use (8 atoms): 9 s on 4 vCPUs (Intel Xeon).", "r²SCAN single point, 3 runs (spin-polarised): from 10 s (8 atoms, 72 k-points) to 3.7 min (16 atoms, 128 k-points, light settings) on 4 vCPUs, summing to 4.5 min.", "r²SCAN relaxation (8 atoms, 288 k-points, spin-polarised, 5 steps): 51 s on 4 vCPUs (Intel Xeon Platinum 8259CL).", "r²SCAN single point, 9 runs: from 8 s (8 atoms, 256 k-points, light settings) to 32 s (16 atoms, 128 k-points, spin-polarised, light settings) on 4 vCPUs (AMD EPYC), summing to 3.1 min.", "r²SCAN single point, 5 runs (16 atoms, spin-polarised): from 8 s (128 k-points, light settings) to 25 s (338 k-points) on 16 vCPUs, summing to 74 s.", "r²SCAN single point (8 atoms, 676 k-points, spin-polarised): 52 s on 4 vCPUs (Intel Xeon Platinum 8259CL).", "r²SCAN relaxation, 4 runs (spin-polarised): from 9 s (8 atoms, 288 k-points, 5 steps) to 39 s (16 atoms, 144 k-points, 5 steps) on 16 vCPUs (AMD EPYC), summing to 89 s.", "r²SCAN single point with band energies (16 atoms, 338 k-points, bands at 120 k-points, spin-polarised): 31 s on 16 vCPUs (AMD EPYC).", "Together these used 90 vCPU-minutes."]}}